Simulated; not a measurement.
{"formula": "Ba2ZnGa3Al4", "space_group": "P-4m2", "property": "optical response and colour of a metal", "method": {"name": "r²SCAN", "program": "dft", "known_error": "In our tests on 21 metals, its reflectance near 633 nm missed the measured one by 4 percentage points in the median, but by 19 to 28 in copper, TiN and AuAl₂, and in an earlier test by 38 in VN."}, "notes": ["The spectrum is that of independent particles, without local fields or spin–orbit coupling. The free electrons' damping isn't calculated, but taken as 0.1 eV. The transitions between bands are smeared by 0.1 eV, and their lifetimes, which would smooth peaks and dips, are left out.", "A reflectance is a flat surface's at normal incidence, and the colour is that of its mirror reflection in daylight. They and ε are means over polarisations. The film is free-standing and has that mean ε, and the sunlight is AM1.5G. The sphere is far smaller than the wavelength, and a value for a range is a mean over photon energy.", "The lowest plasmon is taken as the first energy at which ε₁ rises through zero with an ε₂ under 2, or under 5 if that zero is sharp. The strongest peak of energy loss can lie far higher. Over 8 eV ε₁ often grazes zero, so the plasmon can be many eV wide, and another zero could have counted. Its energy hasn't been tested against measurement."], "structure": {"cell": {"a": 4.505, "c": 11.094}, "sites": [["Ba", "2g", 0, 0.5, 0.2479], ["Zn", "1a", 0, 0, 0], ["Ga", "1b", 0.5, 0.5, 0], ["Ga", "2g", 0, 0.5, 0.6328], ["Al", "1c", 0.5, 0.5, 0.5], ["Al", "1d", 0, 0, 0.5], ["Al", "2g", 0, 0.5, 0.8742]], "relaxed_in": "r²SCAN", "starting_structure": "a calculated one from the Alexandria database"}, "values": {"unscreened_plasma_energy_of_free_electrons_eV": 3.62, "least_unscreened_plasma_energy_over_polarisations_eV": 1.73, "polarisation_of_plasmon_and_onset": "across c", "lowest_plasmon_eV": 11.99, "interband_onset_eV": null, "reflectance_percent": {"450 nm": 61, "550 nm": 58, "633 nm": 56, "650 nm": 56}, "permittivity_at_633_nm": {"ε1": 7.1, "ε2": 29}, "interband_ε2": {"0.5 eV": 62, "0.75 eV": 36, "1 eV": 24, "1.25 eV": 18, "1.5 eV": 21, "2 eV": 29, "3 eV": 19, "5 eV": 5.0}, "colour_CIELAB": {"L*": 81, "a*": 0, "b*": -2, "C*": 3}, "sunlight_absorbed_by_an_opaque_piece_percent": 41, "daylight_through_a_10_nm_film_percent": 15, "width_of_hyperbolic_range_eV": 0.0, "absorption_of_a_small_sphere_in_water_um2_per_um3": {"400 to 700 nm": 10, "700 to 1350 nm": 5.5}, "mean_interband_ε2_from_800_to_2500_nm": 29}, "ground_state": {"method": "r²SCAN", "program": "dft", "energy_above_hull_meV_per_atom": 18, "magnetic_order": "none"}, "notes_on_the_results": {"notes": ["The free electrons' plasma energy is 3.62 eV (4.3 across c and 1.7 along c). The plasmon is given for light polarised across c, where the crystal conducts best. That polarisation's ε₁ first rises through zero at 1.28 eV, but with an ε₂ of 15 that is too damped to count as a plasmon. The lowest zero that is sharp, or has little loss, is the plasmon at 11.99 eV.", "Up to 8 eV, the mean ε₂ of the transitions between bands has a local peak of 29 at 2.0 eV. For light polarised across c, the ε₂ of the transitions between bands is already over 1 at 0.3 eV, the lowest energy that is looked at, so no onset is given. A clear window, in which it stays under 1 just above the plasmon, is looked for only where the plasmon lies under 5 eV.", "At 633 nm, depending on the polarisation, it reflects 57% across c and 55% along c, a contrast of 2 points.", "Between 0.5 and 5 eV, a small sphere of it in water absorbs with its most prominent peak at 1.25 eV, where its cross-section for each volume is 6.9 μm² per μm³ and ε is −1.5 + 15i for the polarisation that absorbs most. By 5 eV that cross-section has risen further, to 89. The sphere's plasmon needs ε₁ near −3.5 and a small ε₂.", "From 0.3 eV, the lowest energy that is looked at, to 1.27 eV, ε₁ is negative for one polarisation and positive for another, and that is the widest of several such stretches. But to count as hyperbolic it has to be larger in size than ε₂ in both, and no such range is 0.05 eV wide. Within that stretch it comes nearest at 1.15 eV, where ε is −7.6 + 17i across c and 11 + 25i along c."]}, "run_times": {"this_property": ["r²SCAN single point with independent-particle optics (10 atoms, 256 k-points, 128-point k-mesh for the optics, 116 bands, k·p interpolation between the k-points): 77 s on 4 vCPUs (AMD EPYC)."]}}